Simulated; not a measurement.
{"formula": "RuO2", "space_group": "P4_2/mnm", "property": "relaxed structure and ground state", "method": {"name": "optB86b-vdW", "program": "VASP 6.6.1", "in_general": "The crystal is relaxed with density functional theory in VASP, a plane-wave PAW code, using optB86b-vdW, a nonlocal van der Waals functional, with spin. DFT starts from a learned potential's guess (PET-MAD or PET-OMat) where that lies near the starting structure, and from the starting structure too where the guess goes far. A few collinear magnetic orders are tried wherever a moment survives, and the relaxation keeps the starting symmetry unless such an order lowers it. All this is at 0 K, for perfectly ordered crystals, without zero-point energy, spin–orbit coupling or a Hubbard U. VASP gives the energies, forces and stresses, and our own optimiser moves the atoms and the cell, with the stress corrected for the finite cutoff."}, "values": {"volume_Å3_per_atom": 10.47, "density_g_per_cm3": 7.03, "formation_energy_eV_per_atom": -1.192, "band_gap_eV": 0.0, "magnetic_order": "none"}, "structure": {"cell": {"a": 4.49, "c": 3.116}, "sites": [["Ru", "2a", 0, 0, 0], ["O", "4f", 0.3059, 0.3059, 0]], "relaxed_in": "optB86b-vdW", "starting_structure": "a measured one from the Crystallography Open Database", "before_relaxation": {"space_group": "P4_2/mnm", "cell": {"a": 4.492, "c": 3.107}, "sites": [["Ru", "2a", 0, 0, 0], ["O", "4f", 0.3058, 0.3058, 0]]}}, "measured": ["Measured at an unlisted temperature: a = 4.492 Å and c = 3.107 Å (Baur and Khan, Acta Crystallographica B, 1971; COD 9007541). The relaxed volume is 0.2% larger. In the measured cell, the relaxed fractional coordinates put every atom within 0.01 Å of its measured place."], "notes_on_the_results": {"notes": ["Relaxed RuO₂: space group P4_2/mnm, 6 atoms in the primitive cell, 10.47 Å³ per atom, 7.03 g/cm³", "Neighbours: Ru has 6 O (2 at 1.94 and 4 at 1.99 Å) [RuO₆ octahedron, angles 77 to 103°]. O has 3 Ru (1 at 1.94 and 2 at 1.99 Å). The shortest Ru–Ru distance is 3.12 Å.", "Formation energy: −1.192 eV per atom, from hcp Ru (space group P6_3/mmc) and O₂ molecules.", "Magnetism: no moments. No lower state came from starting with parallel or opposed spins.", "Band gap (optB86b-vdW): none, so it is a metal. The density of states at the Fermi level, averaged over about 0.1 eV, is 0.57 per eV per atom."]}, "run_times": {"this_calculation": ["VASP, optB86b-vdW single point, 9 runs: from 21 s (6 atoms, 72 k-points, spin-polarised, light settings) to 1.9 min (12 atoms, 96 k-points, spin-polarised, light settings) on 16 vCPUs (AMD EPYC), summing to 8.9 min.", "The learned potential PET-OMat, finite-difference Hessian to precondition DFT's relaxation, 2 runs (6 atoms): 8 to 11 s each on 4 vCPUs (AMD EPYC).", "VASP, optB86b-vdW relaxation, 2 runs (6 atoms, 3 steps): 91 s (300 k-points) and 2.5 min (700 k-points) on 16 vCPUs.", "VASP, optB86b-vdW single point with band energies (6 atoms, 648 k-points, bands at 181 k-points): 56 s on 16 vCPUs (AMD EPYC).", "Together these used 3.7 vCPU-hours."]}}